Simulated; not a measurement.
{"formula": "CaAgF6", "space_group": "C2/m", "property": "band gap", "method": {"name": "HSE06, without phonons or spin–orbit coupling", "program": "dft", "known_error": "We have no test on such magnets, and in our tests on 44 magnetic insulators of 3d metals HSE06 missed the measured gap by 0.7 eV on average."}, "notes": ["Whether the gap is direct is judged in the zone of the magnetic cell, which is twice as large as the crystal's primitive cell and folds its bands.", "The remaining notes are on the crystal's structure and ground state.", "r²SCAN can choose the wrong magnetic order, or give one to a crystal that really has none."], "structure": {"cell": {"a": 6.376, "b": 6.102, "c": 5.697, "beta": 110.81}, "sites": [["Ag", "2a", 0, 0, 0], ["Ca", "2d", 0, 0.5, 0.5], ["F", "4i", 0.3045, 0, 0.031], ["F", "8j", 0.1107, 0.2072, 0.2983]], "relaxed_in": "r²SCAN", "starting_structure": "a calculated one from the Alexandria database"}, "values": {"band_gap_eV": 1.98, "gap_type": "indirect", "least_direct_gap_eV": 2.07, "sizes_of_the_largest_moments_within_atomic_spheres_μB": {"Ag": 0.39, "F": 0.15}}, "ground_state": {"method": "r²SCAN", "program": "dft", "energy_above_hull_meV_per_atom": 49, "band_gap_eV": 0.63, "magnetic_order": "antiferromagnetic"}, "run_times": {"this_property": ["HSE06 single point with band energies (16 atoms, 48 k-points, bands at 6 k-points, spin-polarised): 41 s on 16 vCPUs (Intel Xeon)."]}}